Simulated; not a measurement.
{"formula": "CaYCo4Ge4", "space_group": "P4/mmm", "property": "magnetic ground state among collinear orders", "method": {"name": "r²SCAN", "program": "dft", "known_error": "On metals of V to Ni other than oxides and halides in our tests, it told rightly whether a magnet has a net moment or is an antiferromagnet in 82 of 96, made strong magnets' net moments 14% too large on average, and gave moments to 13 of 22 that have no magnetic order. Its competing phases and elements may have used any of our builds. Put on one zero, their energies agreed within 0.13 meV per atom in nine of ten, but about one magnetic run in fifty ended in another state."}, "notes": ["The moments are spins alone, and a site's is that within a sphere whose radius is about 0.4 of its atom's shortest bond.", "r²SCAN puts the magnetic metals Cr, Fe and Co too low in energy beside many of their compounds, so one that has been made can seem unstable, most of all where that element is among its competing phases.", "Plain r²SCAN's moments in the antiferromagnetic metals that we tested were about right where the measured ones are large, but 1 to 2 μB too high where those are about 2 μB or less. Plain r²SCAN also gives moments, small or large, to many metals that have no magnetic order."], "caution": "Some of these results are doubtful; see the notes after them.", "structure": {"cell": {"a": 3.957, "c": 10.155}, "sites": [["Ca", "1a", 0, 0, 0], ["Y", "1d", 0.5, 0.5, 0.5], ["Co", "4i", 0, 0.5, 0.2535], ["Ge", "2g", 0, 0, 0.3728], ["Ge", "2h", 0.5, 0.5, 0.1316]], "relaxed_in": "r²SCAN", "starting_structure": "a guess, made by putting other elements into a structure that a learned potential had relaxed, and scaling its cell"}, "values": {"magnetic_order": "antiferromagnetic", "kind_of_order_is_decided_in_this_method": true, "net_moment_μB_per_formula_unit": 0.0, "site_moments_μB": {"Co": [0.86, -0.86]}, "list_of_orders": [{"order": "the ground state's order (spins opposed in all of the Co–Co pairs at 2.78 Å, none at 5.01 Å and none at 5.15 Å)", "energy_meV_per_magnetic_atom": -8.5}, {"order": "spins opposed in all of the Co–Co pairs at 2.78 Å, none at 5.01 Å and all at 5.15 Å (0.7 μB on Co)", "energy_meV_per_magnetic_atom": -6.1}, {"order": "spins opposed in all of the Co–Co pairs at 2.78 Å, all at 5.01 Å and none at 5.15 Å (0.5 μB on Co)", "energy_meV_per_magnetic_atom": -1.4}, {"order": "spins opposed in all of the Co–Co pairs at 2.78 Å, all at 5.01 Å and all at 5.15 Å (0.4 μB on Co)", "energy_meV_per_magnetic_atom": -0.7}, {"order": "no moments", "energy_meV_per_magnetic_atom": 0}]}, "ground_state": {"method": "r²SCAN", "program": "dft", "energy_above_hull_meV_per_atom": 6}, "notes_on_the_results": {"notes": ["By their coarse meshes of k-points, the list's energies can be several meV off.", "Spins are opposed in all of the Co–Co pairs at 2.80 Å and in none at 3.96 Å. The spins form alternating (100) layers, 2.0 Å apart. DFT often gives a metal weak moments that the real one lacks, so this one's may not be real.", "This is the lowest state found from 15 collinear starts. The list's distances and energies, per Co, are from rougher runs with fewer k-points, on the structure relaxed from parallel spins. With the two compared states relaxed and with the full k-points, this state lies 10.1 meV per Co below the state without moments. The list leaves out further states, from +4.8 up."]}}